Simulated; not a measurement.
{"formula": "CaP", "space_group": "P-62m", "property": "electronic permittivity and Born charges", "method": {"name": "HSE06 perturbation theory, with the ions held, on the structure from r²SCAN", "program": "dft", "known_error": "In our tests of HSE06 on 19 crystals without moments, the electronic permittivity was typically 2% from the measured one, and at worst 35% too low."}, "notes": ["The indices and the reflectance, at normal incidence, hold well below the gap and above the vibrations, and the polarisability is by Clausius and Mossotti's relation. A single permittivity is a mean over directions, and the single index and the reflectance follow from the mean electronic permittivity. The principal indices are listed lowest first, and the birefringence is their spread.", "Tensors have x along a and y in the plane of a and b, and a Born tensor is that of the atom at its site's listed position, with a row for each direction of the field. An element's sites are numbered in the structure's order.", "The structure's stability wasn't tested in HSE06."], "caution": "Some of these results are doubtful; see the notes after them.", "values": {"electronic_permittivity": 6.91, "refractive_index": 2.63, "principal_refractive_indices": [2.421, 2.421, 3.003], "birefringence": 0.582, "reflectance_below_the_gap": 0.202, "electronic_polarisability_Å3_per_formula_unit": 7.63, "electronic_permittivity_tensor": [[5.86, 0, 0], [0, 5.86, 0], [0, 0, 9.02]], "born_charges_e": [{"site": "Ca1", "mean": 1.94, "tensor": [[2.09, 0, 0], [0, 2.02, 0], [0, 0, 1.69]]}, {"site": "Ca2", "mean": 2.2, "tensor": [[2.11, 0, 0], [0, 2.13, 0], [0, 0, 2.35]]}, {"site": "P1", "mean": -2.05, "tensor": [[-2.09, 0, 0], [0, -2.09, 0], [0, 0, -1.99]]}, {"site": "P2", "mean": -2.07, "tensor": [[-2.09, 0, 0], [0, -2.09, 0], [0, 0, -2.03]]}]}, "structure": {"cell": {"a": 7.636, "c": 5.725}, "sites": [["Ca", "3f", 0.3083, 0, 0], ["Ca", "3g", 0.6428, 0, 0.5], ["P", "2e", 0, 0, 0.3042], ["P", "4h", "1/3", "2/3", 0.2008]], "relaxed_in": "r²SCAN", "starting_structure": "a calculated one from the Materials Project"}, "ground_state": {"method": "r²SCAN", "program": "dft", "energy_above_hull_meV_per_atom": 0, "magnetic_order": "none"}, "notes_on_the_results": {"notes": ["Where the gap without exact exchange is narrow or closed, as it is here, HSE06's electronic permittivity can be far off.", "The remaining notes are on the crystal's structure and ground state.", "At its size, the gap in r²SCAN is typically 20 to 40% too narrow, by our tests, and can be under half the real one."]}, "run_times": {"this_property": ["HSE06 single point (12 atoms, 36 k-points): 24 s on 16 vCPUs (AMD EPYC).", "HSE06 DFPT permittivity and Born charges with their ground state (12 atoms, 36 k-points, 8×8×8 k-mesh for the field's response in a reduced basis, 12-point k-mesh for the exact exchange in that response): 13 min on 32 vCPUs (Intel Xeon).", "Together these used 7.1 vCPU-hours."]}}